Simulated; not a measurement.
{"property": "XPS core-level shifts at a defect", "host": "rutile SnO₂", "formula": "SnO2", "space_group": "P4_2/mnm", "defect": "Sb on a site of Sn", "symbol": "Sb_Sn(+1)", "charge": 1, "series": ["Core-level shifts of the host's atoms around a guest on a site of Sn in rutile SnO₂"], "method": "Every value is calculated by DFT, and not measured, in the plane-wave PAW program VASP 6.6.1. The cell has 120 sites, on a lattice from r²SCAN in our DFT code, with one mean-value k-point, a cutoff of 410 eV and the PAW files O, Sb_d_GW and Sn_d. The start is the lowest state of this charge in an earlier search of many sites, shapes and spins, in r²SCAN and HSE06. Its relaxation is in the meta-GGA r²SCAN, as a closed shell. That state's bonds, charges and core levels are used to choose at most three atoms, within 5.5 Å of the defect. On that structure, r²SCAN, the screened hybrid HSE06 and the GGA PBEsol give each one's binding energy as the difference of two total energies (ΔSCF), without and with a whole core hole. Its electron leaves the cell, the valence electrons relax, and the atoms and the other core electrons are held. The hole has no spin, and there is no spin–orbit coupling. Such an energy holds a constant of the PAW file, so only its shift is given, from a reference in the same supercell. Our own code aligns each cell with the perfect one by its far atoms' core levels, and takes out the potential of a charged defect's images, as Kumagai and Oba's point charges (Phys. Rev. B 89, 195205) in the crystal's calculated static permittivity. Bader charges are from critic2, with the smooth valence density summed in the whole density's basins, so they can differ from all-electron ones. The warm-ups start from neutral atoms' density, which in a charged cell draws a harmless warning from VASP's mixer (BRMIX).", "definitions": "A positive shift is to a higher binding energy. It's that between two peaks of one sample, with one Fermi level, in the limit of few defects. A defect that moves the Fermi level also moves all the peaks together, which isn't counted. A charged defect's own potential is counted, with no screening by free carriers or by a nearby defect of the other sign. The initial-state part is from the Kohn–Sham core level in the ground state, and the screening part is the rest, which is negative where the electrons screen the hole better than at the reference. The final state is the one that an SCF with a closed shell reached, and there are no satellites, widths or intensities. Few atoms lie beside a dilute defect, so a shift doesn't show that its peak could be seen. A small v is a vacancy.", "lab_check": "This method missed its lab check, whose mark was a mean miss of 25%. On 36 shifts of a host's atom with one or two known bonds changed, r²SCAN's mean miss was 0.63 eV, or 56% of the measured shifts' mean size (59% in HSE06 and 52% in PBEsol). Of the 34 that were measured at 0.3 eV or more, it gave 33 the right sign and 1 almost no shift, but it gave the smaller shift of Si–H in silicon the wrong sign. All are lines of O, C, Si, Ge or As, so no metal's line was checked, and none was measured at a lone defect in a bulk crystal. They are of the same bond at a surface, at an interface or in a film, where its strain, screening and charge differ. Our shift was too large in 13 of the 14 where our defect was charged (mostly O–H), and too small in 15 of the 22 where it was neutral. On 6 shifts between two forms of a guest, mostly in heavily doped or implanted samples, r²SCAN's mean miss was 2.55 eV (89%), with every sign right. Most of that miss is from two shifts in SiO₂ between forms of opposite charge, which it made about 2.5 times too large.", "known_error": "In our tests in r²SCAN, a cell about twice as large moved 35 shifts at 16 charged defects by a mean 0.02 eV (1.5% of their mean size) and at most 0.08, and 12 shifts at 6 neutral ones by a mean 0.04 eV (6%) and at most 0.15, at a deep defect in silicon. A cutoff of 600 eV with harder PAW files for the light elements moved 20 shifts by a mean 0.01 eV (0.7%). Like atoms' core levels in the perfect cells differ by up to 0.04 eV, and mostly by under 0.01, so a shift of under 0.1 eV means little. Searching 61 defects again, with three times the random moves, found a lower state at 7 of their 183 stable charges (4%).", "notes": ["Sb's own line isn't given, as this defect is the reference for Sb's other forms in this crystal."], "lines": [{"line": "O 1s", "atom": "O7", "which": "the O whose bonds the defect changes most, or one of several such, which is on or near a site of its own, 2.0 Å from the nearest part of the defect", "neighbours_in_r²SCAN": "1 Sb at 2.00 Å and 2 Sn at 2.11 Å", "Bader_charge_in_r²SCAN_e": -1.27, "against": "the line of O in the perfect crystal", "shift_eV": {"r²SCAN": 0.76, "HSE06": 0.78, "PBEsol": 0.71}, "agreement_between_methods": "The three methods agree on the sign. They span 0.07 eV, or 9% of their mean size.", "parts_in_r²SCAN_eV": {"initial_state": 0.82, "screening": -0.06}, "alignment_and_images_included_in_r²SCAN_eV": 0.27, "reference_sites_in_r²SCAN": [{"neighbours": "3 Sn at 2.06 to 2.07 Å", "Bader_charge_e": -1.29}]}, {"line": "Sn 3d", "atom": "Sn9", "which": "of the Sn at and around the defect, the one with the largest initial-state shift, which is on or near a site of its own, 3.2 Å from the nearest part of the defect", "neighbours_in_r²SCAN": "6 O at 2.05 to 2.11 Å", "Bader_charge_in_r²SCAN_e": 2.58, "against": "the line of Sn in the perfect crystal", "shift_eV": {"r²SCAN": 0.49, "HSE06": 0.5, "PBEsol": 0.46}, "agreement_between_methods": "The three methods agree on the sign. They span 0.04 eV, or 8% of their mean size.", "parts_in_r²SCAN_eV": {"initial_state": 0.5, "screening": -0.01}, "alignment_and_images_included_in_r²SCAN_eV": 0.25, "reference_sites_in_r²SCAN": [{"neighbours": "6 O at 2.06 to 2.07 Å", "Bader_charge_e": 2.58}]}], "structure_in_r²SCAN": {"shape": "One Sb lies on a 6-fold site of Sn, with 6 O at 2.00 Å.", "largest_force_eV_per_Å": 0.03, "triplet_above_the_closed_shell_at_this_structure_and_k_point_eV": 2.55, "nearest_and_most_shifted_atoms": {"columns": "atom, x, y and z (Å from the defect's middle), Bader charge (e), and initial-state shift (eV; O 1s and Sn 3d) from its own site in the perfect crystal, or for one of the defect's own atoms from its reference", "rows": ["Sb1 0.000 0.000 0.000 +3.05 –", "O2 1.410 1.414 0.000 -1.28 +0.75", "O3 -1.410 -1.414 0.000 -1.28 +0.75", "O4 0.909 -0.906 -1.536 -1.27 +0.82", "O5 -0.908 0.906 -1.536 -1.27 +0.82", "O6 -0.908 0.906 1.537 -1.27 +0.82", "O7 0.908 -0.906 1.537 -1.27 +0.82", "Sn8 0.000 0.000 -3.208 +2.58 +0.50", "Sn9 0.000 0.000 3.208 +2.58 +0.50", "O10 -3.307 1.456 0.000 -1.28 +0.31", "O11 1.459 -3.306 0.000 -1.28 +0.32", "O12 3.307 -1.456 0.000 -1.28 +0.31", "O13 -1.459 3.306 0.000 -1.28 +0.32", "Sn14 2.380 2.384 -1.609 +2.58 +0.36", "Sn15 -2.380 -2.384 -1.609 +2.58 +0.36", "Sn16 2.380 2.384 1.610 +2.58 +0.36"]}, "primitive_cell_Å": ["0.0000 0.0000 3.2007", "4.7596 0.0000 0.0000", "0.0000 4.7596 0.0000"], "supercell_matrix": [[-2, 2, -1], [2, -1, -2], [-2, -2, 1]], "nearest_image_Å": 12.4}, "run_times": ["r²SCAN relaxation in VASP, with core levels and a triplet's single point (120 atoms): 605 s on 16 vCPUs (AMD EPYC).", "r²SCAN relaxation of the perfect cell in VASP, with core levels (120 atoms): 275 s on 16 vCPUs (AMD EPYC).", "r²SCAN single point in VASP, and its Bader charges in critic2, 2 runs (120 atoms): 169 to 250 s each on 16 vCPUs (AMD EPYC).", "r²SCAN single points without a core hole and with each, in VASP, from a semilocal warm-up, 3 runs (120 atoms): 376 to 501 s each on 16 vCPUs (AMD EPYC).", "HSE06 single point without a core hole, in VASP, from a semilocal warm-up, 2 runs (120 atoms): 693 to 1,128 s each on 16 vCPUs (AMD EPYC).", "HSE06 single point with a core hole, in VASP, from a semilocal warm-up, 4 runs (120 atoms): 918 to 1,626 s each on 16 vCPUs (AMD EPYC, Intel Xeon).", "PBEsol single points without a core hole and with each, in VASP, from a semilocal warm-up, 3 runs (120 atoms): 220 to 377 s each on 16 vCPUs (AMD EPYC).", "PBEsol single point without a core hole, in VASP, from a semilocal warm-up (120 atoms): 95 s on 16 vCPUs (Intel Xeon)."]}